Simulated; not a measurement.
{"formula": "Ba2MnO4", "space_group": "Pna2_1", "property": "magnetic ground state among collinear orders", "method": {"name": "r²SCAN+U (U = 1.7 eV on Mn)", "program": "dft", "known_error": "On oxides and halides with a U in our tests, it told rightly whether a magnet has a net moment or is an antiferromagnet in 158 of 184, missed measured ordered moments by 0.3 μB on average, and gave an order to 10 of 11 that really have none. Its competing phases and elements may have used any of our builds. Put on one zero, their energies agreed within 0.13 meV per atom in nine of ten, but about one magnetic run in fifty ended in another state."}, "notes": ["The moments are spins alone, and a site's is that within a sphere whose radius is about 0.4 of its atom's shortest bond.", "A label such as O1 counts that element's sites, in the structure's order.", "In our tests on oxides, the gap in r²SCAN with a U missed measured ones by 0.5 eV on average, and was about as often too wide as too narrow."], "caution": "Some of these results are doubtful; see the notes after them.", "structure": {"cell": {"a": 7.605, "b": 10.42, "c": 5.949}, "sites": [["Ba", "4a", 0.0043, 0.1954, 0], ["Ba", "4a", 0.1459, 0.4263, 0.4855], ["Mn", "4a", 0.2146, 0.0785, 0.4883], ["O", "4a", 0.0134, 0.9223, 0.9198], ["O", "4a", 0.177, 0.4267, 0.0065], ["O", "4a", 0.1895, 0.6497, 0.23], ["O", "4a", 0.1976, 0.6463, 0.7415]], "relaxed_in": "r²SCAN+U (U = 1.7 eV on Mn)", "starting_structure": "a guess, made by putting other elements into another crystal's structure, and relaxing or resizing it with learned potentials"}, "values": {"magnetic_order": "antiferromagnetic", "kind_of_order_is_decided_in_this_method": true, "net_moment_μB_per_formula_unit": 0.0, "site_moments_μB": {"Mn": [2.33, -2.33], "O1": [0.04, -0.04]}, "list_of_orders": [{"order": "spins opposed in none of the Mn–Mn pairs at 4.71 Å, half at 5.22 Å and none at 5.95 Å", "energy_meV_per_magnetic_atom": -3.4}, {"order": "the ground state's order (spins opposed in all of the Mn–Mn pairs at 4.71 Å, none at 5.22 Å and none at 5.95 Å)", "energy_meV_per_magnetic_atom": -3.3}, {"order": "spins opposed in all of the Mn–Mn pairs at 4.71 Å, all at 5.22 Å and none at 5.95 Å", "energy_meV_per_magnetic_atom": -3.3}, {"order": "spins opposed in half of the Mn–Mn pairs at 4.71 Å, half at 5.22 Å and none at 5.95 Å", "energy_meV_per_magnetic_atom": -1.5}, {"order": "parallel spins", "energy_meV_per_magnetic_atom": 0}]}, "ground_state": {"method": "r²SCAN+U", "program": "dft", "energy_above_hull_meV_per_atom": 87}, "notes_on_the_results": {"notes": ["By their coarse meshes of k-points, the list's energies can be several meV off.", "Another structure of this formula, one from the Materials Project in space group I4/mmm, lies 61 meV per atom below the crystal.", "Spins are opposed in all of the Mn–Mn pairs at 4.71 Å and in none at 5.22 Å. The spins form alternating (001) layers, 3.0 Å apart.", "This is the lowest state found from 13 collinear starts. The list's distances and energies, per Mn, are from rougher runs with fewer k-points, on the structure relaxed from parallel spins. With the full k-points, and relaxed only where that promised a gain, this state lies 3.3 meV per Mn below parallel spins. Relaxing this order promised next to no gain, so its structure is the one to which the parallel start relaxed. The order that is lowest in the list has no final run to set against this one, so the pattern of the opposed spins is in doubt. The list leaves out further states, from −0.3 up.", "The electrons with a U may settle in several states, and this is the lowest that a search found in this cell."]}}